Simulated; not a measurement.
{"material": "amorphous B₀.₇Al₀.₃O₁.₅ on GaN", "family": "amorphous insulators on GaN and silicon carbide", "design": {"channel": "GaN", "host": "B", "guest": "Al", "share": 0.3, "nitrogen": 0}, "what": "one cell of amorphous B₀.₇Al₀.₃O₁.₅", "formula": "Al15B35O75", "method": "Quenched from the melt with the learned potential PET-MAD, which also gave the vibrations, and relaxed with its cell in r²SCAN (our DFT code). The gap with vibrations is from one snapshot, so its difference from the gap at rest is noisy. A gap is at Γ. It passes over one filled level for every 20 anions, and up to as many empty ones that are spread over fewer than ten atoms. The optical permittivity is from r²SCAN in VASP.", "check_against_measurements": {"summary": "Barriers for holes were compared with 18 photoemission values from three groups, mostly of simple oxides on GaN. A change of insulator within one group's values was 0.63 eV off, against 1.03 eV for predicting no change, but among the metal oxides alone it was hardly better than predicting no change. Barriers for electrons failed the same check (1.6 eV off, no better than no change), and oxynitrides, the interface's own dipole and the other properties are unchecked.", "properties": {"barrier for holes": {"bar": "missed, with an error in a change of 0.63 eV, where 0.5 was allowed and predicting no change gives 1.03", "least_change_taken_as_resolved": "0.65 eV"}}, "failed": {"barrier for electrons": "an error in a change of 1.63 eV, against a bar of 0.50 and 1.60 for predicting no change"}}, "known_limit": "Against 12 measured cases on GaN and SiC, ten of this method's conduction edges were within about 0.8 eV, as often high as low. MgO's was about 3 eV too low, and that of an oxide of Al and Ti 1.5 eV too high. So a change in the barrier for electrons between insulators was no better than predicting none.", "caveats": ["By our own rule, a cell is partly crystallised if its cations' strongest Bragg peak is over half a perfect crystal's. Glassy ones have 0.15 to 0.4 of it, and some lie between.", "The hybrid's gaps of these glasses can miss those of real films by about 2 eV either way. Silica's is 9.9 eV against a measured 8.9 (Afanas'ev and Stesmans, 2000), and MgO's barriers on GaN are 2.3 eV for holes and 0.1 for electrons, against a measured 1.2 and 2.8 (Supardan and colleagues, 2019)."], "quench_ps": 13.8, "partly_crystallised": false, "density_g_cm3": 1.901, "optical_permittivity_zz": 2.149, "gap_ev": {"r2scan": 5.38, "hse06": 6.503, "dielectric_dependent_pbe0": 9.44, "dielectric_dependent_pbe0_with_vibrations": 9.062}, "cations": {"Al": {"anions_around": 4.0, "median_bond_angstrom": 1.734}, "B": {"anions_around": 2.971, "median_bond_angstrom": 1.363}}, "largest_force_left_ev_angstrom": 0.034, "structure_from_learned_potential": {"lattice_angstrom": [[11.978, 0.0, 0.0], [0.0, 11.978, 0.0], [0.0, 0.0, 11.978]], "sites_fractional": [["B", 0.6401, 0.504, 0.0123], ["O", 0.2654, 0.2404, 0.8484], ["O", 0.8284, 0.926, 0.7452], ["O", 0.8473, 0.148, 0.6306], ["B", 0.9612, 0.1885, 0.1652], ["Al", 0.2466, 0.635, 0.1413], ["O", 0.9767, 0.2505, 0.2478], ["B", 0.431, 0.1982, 0.1674], ["B", 0.3601, 0.228, 0.7923], ["B", 0.769, 0.3, 0.4312], ["B", 0.4504, 0.6015, 0.0016], ["O", 0.4942, 0.2819, 0.537], ["O", 0.6184, 0.1731, 0.7031], ["O", 0.6621, 0.2534, 0.1026], ["O", 0.7875, 0.3445, 0.7608], ["B", 0.6913, 0.9878, 0.1564], ["B", 0.0625, 0.0327, 0.3695], ["O", 0.0456, 0.4881, 0.2441], ["Al", 0.5799, 0.7079, 0.2972], ["B", 0.93, 0.5071, 0.8716], ["O", 0.6381, 0.0268, 0.0656], ["B", 0.5787, 0.3427, 0.5025], ["O", 0.3063, 0.518, 0.4718], ["O", 0.6909, 0.0578, 0.2517], ["O", 0.2185, 0.3853, 0.5878], ["O", 0.6747, 0.7432, 0.7794], ["O", 0.339, 0.6315, 0.78], ["B", 0.3623, 0.8177, 0.2392], ["O", 0.7641, 0.9631, 0.928], ["O", 0.9188, 0.3976, 0.9032], ["B", 0.9833, 0.609, 0.4695], ["O", 0.2849, 0.7714, 0.6589], ["O", 0.8516, 0.5192, 0.2791], ["B", 0.1135, 0.5279, 0.3242], ["O", 0.9326, 0.5538, 0.5536], ["O", 0.9492, 0.71, 0.4318], ["O", 0.0835, 0.565, 0.4243], ["O", 0.5205, 0.0368, 0.5511], ["O", 0.6941, 0.3131, 0.5313], ["Al", 0.7472, 0.2411, 0.6599], ["B", 0.1671, 0.1769, 0.8404], ["O", 0.9179, 0.9219, 0.5666], ["O", 0.8768, 0.3033, 0.4533], ["B", 0.8607, 0.3132, 0.8503], ["B", 0.54, 0.353, 0.8413], ["B", 0.7127, 0.7863, 0.1277], ["B", 0.5768, 0.9629, 0.6141], ["Al", 0.0006, 0.2565, 0.3941], ["Al", 0.9703, 0.123, 0.937], ["B", 0.2773, 0.6625, 0.6854], ["O", 0.027, 0.9278, 0.3682], ["O", 0.9529, 0.9896, 0.8863], ["O", 0.3729, 0.1495, 0.7038], ["O", 0.3282, 0.1522, 0.1741], ["O", 0.7157, 0.2827, 0.3351], ["O", 0.1473, 0.0749, 0.3083], ["Al", 0.7174, 0.481, 0.7767], ["O", 0.9991, 0.5784, 0.9243], ["O", 0.2712, 0.7564, 0.2114], ["B", 0.4472, 0.6513, 0.7902], ["Al", 0.4919, 0.1629, 0.6153], ["O", 0.5846, 0.419, 0.7625], ["O", 0.4669, 0.7683, 0.2387], ["O", 0.4903, 0.6654, 0.902], ["O", 0.7429, 0.8888, 0.1686], ["Al", 0.6428, 0.6955, 0.9096], ["Al", 0.6426, 0.2074, 0.2376], ["O", 0.2183, 0.5783, 0.6366], ["Al", 0.2761, 0.0473, 0.2534], ["B", 0.8521, 0.9592, 0.8513], ["O", 0.7041, 0.7033, 0.2084], ["O", 0.6274, 0.8699, 0.5724], ["O", 0.2272, 0.1924, 0.5359], ["O", 0.8659, 0.2073, 0.8784], ["B", 0.023, 0.5901, 0.0367], ["O", 0.6469, 0.9092, 0.3743], ["B", 0.2193, 0.8488, 0.5995], ["O", 0.5688, 0.4352, 0.4387], ["B", 0.633, 0.6682, 0.7066], ["Al", 0.7281, 0.5514, 0.2141], ["O", 0.351, 0.9281, 0.2653], ["B", 0.1908, 0.2968, 0.516], ["B", 0.5254, 0.4902, 0.3518], ["O", 0.8643, 0.5431, 0.7834], ["O", 0.252, 0.9572, 0.5992], ["B", 0.6768, 0.0254, 0.9572], ["O", 0.3505, 0.6103, 0.0433], ["Al", 0.2389, 0.0932, 0.6407], ["Al", 0.8593, 0.6216, 0.6562], ["O", 0.5887, 0.979, 0.7294], ["Al", 0.8846, 0.0624, 0.5248], ["O", 0.5006, 0.1989, 0.2579], ["B", 0.5718, 0.2782, 0.0408], ["O", 0.5335, 0.5393, 0.046], ["O", 0.9394, 0.1247, 0.0854], ["O", 0.623, 0.0965, 0.8852], ["O", 0.1285, 0.809, 0.5486], ["B", 0.8808, 0.8672, 0.6644], ["O", 0.7067, 0.5888, 0.661], ["O", 0.5193, 0.6502, 0.7018], ["B", 0.6254, 0.8371, 0.4632], ["O", 0.0001, 0.1109, 0.4372], ["O", 0.9331, 0.5733, 0.1084], ["O", 0.7127, 0.4791, 0.0924], ["O", 0.2289, 0.5366, 0.2857], ["B", 0.7064, 0.0044, 0.3615], ["O", 0.5896, 0.3494, 0.9473], ["O", 0.123, 0.621, 0.0728], ["O", 0.897, 0.7575, 0.6685], ["Al", 0.0092, 0.8329, 0.4754], ["O", 0.1469, 0.1144, 0.7487], ["O", 0.0988, 0.1828, 0.9287], ["B", 0.3172, 0.5152, 0.3617], ["O", 0.1224, 0.3217, 0.4282], ["O", 0.4512, 0.2881, 0.8173], ["O", 0.4182, 0.4968, 0.313], ["O", 0.773, 0.0544, 0.4316], ["B", 0.6134, 0.0792, 0.7742], ["O", 0.6024, 0.7314, 0.4372], ["B", 0.942, 0.5273, 0.2133], ["B", 0.2417, 0.4934, 0.5652], ["O", 0.465, 0.2466, 0.0663], ["O", 0.6835, 0.7672, 0.023], ["O", 0.6826, 0.5507, 0.9101], ["O", 0.5991, 0.5561, 0.2919]]}, "structure_after_r2scan": {"lattice_angstrom": [[12.005, 0.16, 0.2], [0.16, 12.097, -0.087], [0.2, -0.087, 11.935]], "sites_fractional": [["B", 0.6493, 0.5127, 0.0134], ["O", 0.2748, 0.2465, 0.8886], ["O", 0.8458, 0.9315, 0.7534], ["O", 0.8329, 0.1416, 0.6206], ["B", 0.9533, 0.1922, 0.1622], ["Al", 0.2486, 0.6189, 0.136], ["O", 0.9831, 0.2462, 0.2459], ["B", 0.43, 0.1931, 0.156], ["B", 0.3592, 0.2414, 0.8129], ["B", 0.7604, 0.2953, 0.4284], ["B", 0.4527, 0.5932, 0.9948], ["O", 0.4872, 0.2893, 0.5492], ["O", 0.6149, 0.1799, 0.7099], ["O", 0.6595, 0.2538, 0.0995], ["O", 0.7965, 0.3423, 0.7553], ["B", 0.6817, 0.9848, 0.1552], ["B", 0.0662, 0.0301, 0.3663], ["O", 0.0493, 0.4798, 0.2421], ["Al", 0.5749, 0.703, 0.2911], ["B", 0.9377, 0.5039, 0.8658], ["O", 0.6347, 0.0239, 0.0624], ["B", 0.571, 0.3446, 0.507], ["O", 0.3053, 0.5016, 0.4638], ["O", 0.6815, 0.0571, 0.2488], ["O", 0.1973, 0.4009, 0.5934], ["O", 0.6688, 0.7432, 0.7756], ["O", 0.3407, 0.6269, 0.7679], ["B", 0.3605, 0.8057, 0.2243], ["O", 0.782, 0.9649, 0.9395], ["O", 0.9286, 0.3948, 0.893], ["B", 0.9938, 0.6105, 0.468], ["O", 0.2781, 0.7814, 0.6736], ["O", 0.8542, 0.5159, 0.2792], ["B", 0.1187, 0.5194, 0.3178], ["O", 0.9409, 0.5563, 0.5511], ["O", 0.9644, 0.7125, 0.433], ["O", 0.0921, 0.5618, 0.4184], ["O", 0.5085, 0.0482, 0.5644], ["O", 0.6861, 0.3125, 0.531], ["Al", 0.7422, 0.2434, 0.6578], ["B", 0.1764, 0.1873, 0.8849], ["O", 0.9159, 0.9187, 0.5641], ["O", 0.8679, 0.2993, 0.4472], ["B", 0.8756, 0.3109, 0.8379], ["B", 0.5433, 0.3575, 0.8378], ["B", 0.7025, 0.7839, 0.1236], ["B", 0.5665, 0.9706, 0.6189], ["Al", 0.997, 0.2513, 0.394], ["Al", 0.9825, 0.1264, 0.9405], ["B", 0.2768, 0.6698, 0.6813], ["O", 0.0365, 0.925, 0.3647], ["O", 0.9702, 0.9919, 0.8924], ["O", 0.3651, 0.163, 0.7227], ["O", 0.3321, 0.14, 0.1591], ["O", 0.707, 0.274, 0.3346], ["O", 0.1523, 0.0735, 0.307], ["Al", 0.7269, 0.4799, 0.7744], ["O", 0.0053, 0.5721, 0.9202], ["O", 0.274, 0.7387, 0.2059], ["B", 0.448, 0.6438, 0.7808], ["Al", 0.4847, 0.1748, 0.6311], ["O", 0.5946, 0.4212, 0.7607], ["O", 0.468, 0.7613, 0.2234], ["O", 0.4893, 0.6537, 0.8935], ["O", 0.7283, 0.8839, 0.1704], ["Al", 0.6379, 0.6951, 0.9058], ["Al", 0.6355, 0.2064, 0.2334], ["O", 0.2205, 0.5962, 0.6191], ["Al", 0.2756, 0.04, 0.2382], ["B", 0.8702, 0.9622, 0.8598], ["O", 0.7015, 0.6981, 0.2005], ["O", 0.6045, 0.8731, 0.5713], ["O", 0.2033, 0.2038, 0.568], ["O", 0.8914, 0.206, 0.8607], ["B", 0.0282, 0.5801, 0.0331], ["O", 0.623, 0.9222, 0.3762], ["B", 0.2149, 0.8628, 0.618], ["O", 0.5612, 0.4324, 0.4388], ["B", 0.6355, 0.6662, 0.7022], ["Al", 0.7339, 0.5501, 0.2129], ["O", 0.3429, 0.9168, 0.2414], ["B", 0.1714, 0.3047, 0.5325], ["B", 0.5278, 0.4894, 0.3504], ["O", 0.8721, 0.5416, 0.7801], ["O", 0.242, 0.9704, 0.6326], ["B", 0.6888, 0.0251, 0.9587], ["O", 0.3503, 0.591, 0.0324], ["Al", 0.2291, 0.1075, 0.6698], ["Al", 0.8665, 0.6238, 0.657], ["O", 0.5934, 0.9857, 0.7313], ["Al", 0.8784, 0.0546, 0.5163], ["O", 0.4927, 0.2005, 0.2494], ["B", 0.5729, 0.2751, 0.0334], ["O", 0.5408, 0.5448, 0.0462], ["O", 0.9172, 0.1364, 0.0825], ["O", 0.6452, 0.0978, 0.8838], ["O", 0.1326, 0.8275, 0.5547], ["B", 0.8866, 0.8679, 0.6668], ["O", 0.7161, 0.5881, 0.6605], ["O", 0.5236, 0.6463, 0.6931], ["B", 0.6048, 0.8452, 0.4599], ["O", 0.996, 0.1064, 0.4324], ["O", 0.9378, 0.5623, 0.1063], ["O", 0.7188, 0.4788, 0.0899], ["O", 0.2338, 0.5231, 0.2766], ["B", 0.6958, 0.0035, 0.3581], ["O", 0.5938, 0.3412, 0.9391], ["O", 0.1263, 0.6093, 0.0698], ["O", 0.899, 0.7584, 0.6721], ["Al", 0.0183, 0.8356, 0.4748], ["O", 0.1478, 0.1342, 0.7895], ["O", 0.1074, 0.1846, 0.976], ["B", 0.3201, 0.5068, 0.3538], ["O", 0.1104, 0.3186, 0.4389], ["O", 0.4445, 0.3121, 0.812], ["O", 0.4247, 0.4989, 0.3056], ["O", 0.7742, 0.04, 0.4207], ["B", 0.6214, 0.0837, 0.7756], ["O", 0.589, 0.7403, 0.4289], ["B", 0.9461, 0.5197, 0.212], ["B", 0.2353, 0.4993, 0.5591], ["O", 0.4664, 0.2406, 0.0551], ["O", 0.671, 0.7697, 0.0191], ["O", 0.69, 0.5532, 0.9086], ["O", 0.6059, 0.5542, 0.2968]]}, "run_times": ["r²SCAN and HSE06 on the channel's crystal in our DFT code (4 atoms): 11 s on 16 vCPUs (Intel Xeon).", "melt, quench and vibrations of the glass with PET-MAD, 6 runs (125 atoms): 2,327 to 3,425 s each on 4 vCPUs (AMD EPYC).", "r²SCAN relaxation of the glass in our DFT code, 6 runs (125 atoms): 206 to 721 s each on 16 vCPUs (AMD EPYC, Intel Xeon).", "levels of the glass in our DFT code, once with HSE06 and twice with dielectric-dependent PBE0, 6 runs (125 atoms): 221 to 334 s each on 16 vCPUs (AMD EPYC).", "melt and quench of the insulator on the channel with PET-MAD, 10 runs (312 atoms): 1,132 to 2,478 s each on 16 vCPUs (AMD EPYC, Intel Xeon).", "r²SCAN relaxation of the stack in our DFT code, 10 runs (402 atoms): 334 to 1,125 s each on 16 vCPUs (AMD EPYC, Intel Xeon)."]}